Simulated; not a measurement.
{"formula": "As", "space_group": "Im-3m", "property": "optical response and colour of a metal", "method": {"name": "r²SCAN", "program": "dft", "known_error": "In our tests on 21 metals, its reflectance near 633 nm missed the measured one by 4 percentage points in the median, but by 19 to 28 in copper, TiN and AuAl₂, and in an earlier test by 38 in VN."}, "notes": ["The spectrum is that of independent particles, without local fields or spin–orbit coupling. The free electrons' damping isn't calculated, but taken as 0.1 eV. The transitions between bands are smeared by 0.1 eV, and their lifetimes, which would smooth peaks and dips, are left out.", "A reflectance is a flat surface's at normal incidence, and the colour is that of its mirror reflection in daylight. They and ε are means over polarisations. The film is free-standing and has that mean ε, and the sunlight is AM1.5G. The sphere is far smaller than the wavelength, and a value for a range is a mean over photon energy. The dip is the lowest clear local minimum from 390 to 750 nm, and its place is only rough.", "The lowest plasmon is taken as the first energy at which ε₁ rises through zero with an ε₂ under 2, or under 5 if that zero is sharp. The strongest peak of energy loss can lie far higher. Over 8 eV ε₁ often grazes zero, so the plasmon can be many eV wide, and another zero could have counted. Its energy hasn't been tested against measurement."], "values": {"unscreened_plasma_energy_of_free_electrons_eV": 13.12, "lowest_plasmon_eV": 19.33, "interband_onset_eV": null, "reflectance_percent": {"450 nm": 83, "550 nm": 85, "633 nm": 83, "650 nm": 83}, "permittivity_at_633_nm": {"ε1": -44, "ε2": 38}, "dip_in_reflectance": {"wavelength_nm": 690, "reflectance_percent": 82}, "interband_ε2": {"0.5 eV": 8.8, "0.75 eV": 14, "1 eV": 19, "1.25 eV": 23, "1.5 eV": 31, "2 eV": 34, "3 eV": 15, "5 eV": 2.1}, "plasmonic_quality_−ε1/ε2_at_633_nm": 1.2, "colour_CIELAB": {"L*": 94, "a*": -1, "b*": 1, "C*": 1}, "sunlight_absorbed_by_an_opaque_piece_percent": 12, "daylight_through_a_10_nm_film_percent": 7, "absorption_of_a_small_sphere_in_water_um2_per_um3": {"400 to 700 nm": 4.3, "700 to 1350 nm": 1.1}, "mean_interband_ε2_from_800_to_2500_nm": 19}, "structure": {"cell": {"a": 3.35}, "sites": [["As", "2a", 0, 0, 0]], "relaxed_in": "r²SCAN", "starting_structure": "a calculated one from the Materials Cloud three-dimensional crystals database, as copied in the data set Massive Atomic Diversity"}, "ground_state": {"method": "r²SCAN", "program": "dft", "energy_above_hull_meV_per_atom": 623, "magnetic_order": "none"}, "notes_on_the_results": {"notes": ["With the transitions between bands, the lowest plasmon lies at 19.33 eV, where the mean ε₁ rises through zero and ε₂, with the free electrons' part, is 0.22.", "Up to 8 eV, the mean ε₂ of the transitions between bands has local peaks of 38 at 1.8 eV and 4.3 at 6.2 eV. It is already over 1 at 0.3 eV, the lowest energy that is looked at, so no onset is given. A clear window, in which it stays under 1 just above the plasmon, is looked for only where the plasmon lies under 5 eV.", "The absorption of a small sphere of it in water has no strong, clear peak between 0.5 and 5 eV, but rises to 28 μm² per μm³ by 5 eV. The sphere's plasmon needs ε₁ near −3.5 and a small ε₂.", "The remaining notes are on the crystal's structure and ground state.", "The crystal lies 623 meV per atom above another structure of this formula, one from the Materials Project in space group R-3m, whose strongest bonds, judged by their lengths, form layers."]}, "run_times": {"this_property": ["r²SCAN single point with independent-particle optics (1 atom, 15×15×15 k-mesh, 16 bands, k·p interpolation between the k-points): 12 s on 4 vCPUs (AMD EPYC)."]}}